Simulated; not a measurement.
{"formula": "Ag3Au12Zn", "space_group": "P4/mmm", "property": "orbital make-up of the electronic states", "method": {"name": "r²SCAN, with Löwdin's projections of the states", "program": "our DFT code", "known_error": "In our tests on 61 crystals, our DFT code and VASP agreed within 0.05 eV on a centre and 1 point on a share nine times in ten, but another choice of orbitals often changes a share by 10 to 60% of itself, and typically moves a centre by 0.1 eV, or by 0.3 for an early metal's d and 0.7 for a metal's p."}, "notes": ["Our DFT code projects the states on free atoms' orbitals, made orthogonal by Löwdin's method, and our own script averages over energy, so counts and shares are approximate.", "A shell's centre is the mean energy of the middle 80% of its filled states, over all its element's atoms, and its marks are the means around their 10% and 90% points. Its count includes its share of the bonds, so a formally empty shell has one too.", "In our tests against measurement (in arXiv:1505.05245 and arXiv:2007.11150), r²SCAN put the d states of Zn and Cd 1.6 to 3.2 eV too high.", "Energies are from the Fermi level, and states are counted down to −12 eV, or −17 for Zn 3d. A shell may have gaps between its marks, so its centre is a mean and needn't be a level. Weight in a distant band can pull a mark far out, and the centre too.", "Densities of states are of both spins, and are converged to about 5%, except beside narrow peaks and in dips. Those at the Fermi level are averaged over about 0.1 eV, so beside a steep edge they take in its tail.", "These states are calculated without spin–orbit coupling, which would split Au 5d."], "caution": "Some of these results are doubtful; see the notes after them.", "structure": {"cell": {"a": 4.097, "c": 16.43}, "sites": [["Ag", "1a", 0, 0, 0], ["Ag", "2g", 0, 0, 0.2519], ["Au", "1c", 0.5, 0.5, 0], ["Au", "1d", 0.5, 0.5, 0.5], ["Au", "2h", 0.5, 0.5, 0.2528], ["Au", "4i", 0, 0.5, 0.1262], ["Au", "4i", 0, 0.5, 0.3796], ["Zn", "1b", 0, 0, 0.5]], "relaxed_in": "r²SCAN", "starting_structure": "a calculated one from the Alexandria database"}, "values": {"filled_shells": {"Ag 4d": {"electrons_per_atom": 9.9, "centre_eV": -4.56, "lower_mark_eV": -6.3, "upper_mark_eV": -2.8}, "Au 5d": {"electrons_per_atom": 9.8, "centre_eV": -4.46, "lower_mark_eV": -6.4, "upper_mark_eV": -2.5}, "Zn 3d": {"electrons_per_atom": 10.0, "centre_eV": -7.87, "lower_mark_eV": -8.1, "upper_mark_eV": -6.9}}, "states_at_the_fermi_level_per_eV_per_atom": 0.27, "mean_states_per_eV_per_atom_in_ranges_from_the_fermi_level": {"−1.5 to 0 eV": 0.25, "−0.3 to 0 eV": 0.28, "0 to 0.3 eV": 0.3, "0 to 1.5 eV": 0.27}, "shares_at_the_fermi_level_percent": {"Au 5d": 25, "Ag 4d": 2, "the rest": 72}, "states_at_the_fermi_level_per_eV_per_atom_of_its_element": {"Ag 4d": 0.034, "Au 5d": 0.092, "Zn 3d": 0.003}}, "ground_state": {"method": "r²SCAN", "program": "our DFT code", "energy_above_hull_meV_per_atom": 6, "magnetic_order": "none"}, "notes_on_the_results": {"notes": ["Within 1.5 eV of the Fermi level the density of states, per eV and atom and averaged over about 0.1 eV, is highest (0.30) at +0.15 eV. Within 1.5 eV of the Fermi level it is lowest (0.20) at −0.55 eV.", "The rest of the states lies in shells that aren't named, such as most elements' outer s, or in no orbital, as between the atoms. At the Fermi level it is so large that the named shells are a poor description. Most metals' empty p shells aren't projected on, so their neighbours' counts and shares take in part of that weight."]}, "run_times": {"this_property": ["Our DFT code, r²SCAN single point with density of states (16 atoms, 243 k-points, 1,024-point k-mesh for the density of states): 30 s on 16 vCPUs (AMD EPYC)."]}}